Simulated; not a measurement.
{"formula": "Cr2P2O7", "space_group": "C2/c", "property": "a calculation that gave no result", "of": {"calculation": "magnetocrystalline anisotropy", "settings": {"functional": "r2SCAN", "self-consistent": false}}, "method": {"name": "magnetocrystalline anisotropy, for the crystal as relaxed in r²SCAN+U (U = 1 eV on Cr)", "program": "dft"}, "notes": ["The remaining notes are on the crystal's structure and ground state.", "In our tests on oxides, the gap in r²SCAN with a U missed measured ones by 0.5 eV on average, and was about as often too wide as too narrow.", "r²SCAN+U can choose the wrong magnetic order, or give one to a crystal that really has none."], "structure": {"cell": {"a": 20.248, "b": 8.368, "c": 9.34, "beta": 96.26}, "sites": [["Cr", "8f", 0.0105, 0.1873, 0.0232], ["Cr", "8f", 0.1638, 0.3149, 0.1597], ["Cr", "8f", 0.179, 0.3124, 0.6902], ["P", "8f", 0.0625, 0.4813, 0.8526], ["P", "8f", 0.1064, 0.0133, 0.3238], ["P", "8f", 0.2327, 0.0172, 0.5314], ["O", "4e", 0, 0.5869, 0.25], ["O", "8f", 0.0445, 0.0017, 0.406], ["O", "8f", 0.0474, 0.3573, 0.4097], ["O", "8f", 0.0755, 0.3522, 0.9664], ["O", "8f", 0.0987, 0.1468, 0.2135], ["O", "8f", 0.1236, 0.1447, 0.764], ["O", "8f", 0.1204, 0.4913, 0.7582], ["O", "8f", 0.1638, 0.0697, 0.445], ["O", "8f", 0.2163, 0.4964, 0.5789], ["O", "8f", 0.2267, 0.1408, 0.1068], ["O", "8f", 0.248, 0.1563, 0.6337]], "relaxed_in": "r²SCAN+U (U = 1 eV on Cr)", "starting_structure": "a measured one from the Crystallography Open Database"}, "ground_state": {"method": "r²SCAN+U", "program": "dft", "energy_above_hull_meV_per_atom": 39, "magnetic_order": "antiferromagnetic"}, "notes_on_the_results": {"notes": ["The anisotropy is not settled, since the spins' response to spin–orbit coupling comes out unstable. An unstable response may be the method's fault, or the calculated collinear order may be no minimum."]}, "run_times": {"this_calculation": ["r²SCAN single point with force-theorem magnetic anisotropy, stopped by an error, 3 runs (66 atoms, 15 k-points, spin-polarised): 5.0 to 8.6 min each on 16 vCPUs (AMD EPYC), summing to 20 min."]}}